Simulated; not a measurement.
{"formula": "Ho4NiGa12", "space_group": "Im-3m", "property": "surface energy and work function", "of": {"face": "(1 0 0)", "terminations": ["half a plane of Ga, with Ho4Ga2 at 0.32 Å beneath it as cut", "half a plane of Ga, with NiGa8 at 1.80 Å beneath it as cut"]}, "method": {"name": "r²SCAN on a slab", "program": "our DFT code", "known_error": "In our r²SCAN tests, work functions were 0.2 eV too low on average and up to 0.7 (37 faces of 16 crystals), and five elements' mean surface energies within 21% of measurement; compounds' are untested."}, "notes": ["The slab has no spin, so any moment that Ni would take up at the face is left out.", "The surface stress is rough: in our test on one face of a metal, it went from 0.8 to 1.9 N/m with the mesh and the thickness.", "The cut leaves half of one plane on each side, and a face that ends in a whole plane can have very different values.", "The cut breaks 25.1 Ho–Ga (3.00 to 3.01 Å), 13.9 Ga–Ga (2.78 to 3.00 Å) and 2.1 Ni–Ga (2.44 Å) bonds per nm², for the two new faces together.", "The slab's two sides differ, so its energy and stress are their means, and any pair of numbers is in the order of the terminations.", "The slab is bare and stoichiometric. A learned potential (PET-OMat) chose its cut and starting positions, from which r²SCAN relaxed it, with its middle held. A reconstruction may have been missed, and no other thickness was tried.", "The remaining notes are on the crystal's structure and ground state.", "Ho is calculated as trivalent, with its 4f electrons held in the core, so their moment and levels are left out. Its PAW file is pslibrary's, regenerated with an added f projector that was set by agreement with VASP."], "caution": "Some of these results are doubtful; see the notes after them.", "values": {"mean_surface_energy_J_per_m2": 1.25, "work_function_eV": [3.27, 4.26], "mean_tensile_surface_stress_averaged_over_directions_N_per_m": 1.3, "outer_atoms_move_out_from_slab_middle_A": [{"Ga": -0.01}, {"Ga": -1.1}]}, "structure": {"cell": {"a": 8.475}, "sites": [["Ho", "8c", 0.25, 0.25, 0.25], ["Ni", "2a", 0, 0, 0], ["Ga", "12d", 0.25, 0, 0.5], ["Ga", "12e", 0.2878, 0, 0]], "relaxed_in": "r²SCAN", "starting_structure": "a calculated one from the Materials Project", "slab": {"atoms": 102, "thickness_A": 12.7, "surface_cell": {"a": 8.47, "b": 16.95, "gamma": 90.0}}}, "ground_state": {"method": "r²SCAN", "program": "our DFT code", "energy_above_hull_meV_per_atom": 4, "magnetic_order_without_4f_moments": "none"}, "notes_on_the_results": {"notes": ["Relaxing forms new Ga–Ga bonds of 2.58 Å in place of severed ones.", "It moves Ga atoms by up to 1.1 Å, so the values are of a face that has rearranged, and may no longer end as it was cut.", "Another cut of this face gives 1.18 J/m², as the mean of its two sides."]}, "run_times": {"this_property": ["The learned potential PET-OMat, first guess at the structure, which DFT may not use (17 atoms): 8 s on 4 vCPUs (Intel Xeon).", "The learned potential PET-OMat, screening and relaxations of candidate slabs, 3 runs (at most 112 atoms): from 48 s (1 face) to 3.0 min (8 faces) on 16 vCPUs, summing to 4.7 min.", "Our DFT code, r²SCAN relaxation in a fixed cell, 5 runs (cell with vacuum): from 85 s (34 atoms, 25 k-points, 5 steps) to 13 min (102 atoms, 15 k-points, 7 steps) on 16 vCPUs (Intel Xeon), summing to 22 min.", "Our DFT code, r²SCAN single point, 10 runs: from 42 s (17 atoms, 704 k-points) to 14 min (102 atoms, 28 k-points, cell with vacuum) on 16 vCPUs (Intel Xeon), summing to 32 min.", "Together these used 16 vCPU-hours.", "These runs were for 5 cuts of its faces together."]}}